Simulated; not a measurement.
{"formula": "Rb2AgCuCl4", "space_group": "Fddd", "property": "relaxed structure and formation energy", "method": {"name": "r²SCAN+rVV10", "program": "dft"}, "notes": ["A learned potential took the relaxation's first steps, and DFT finished it. No distortion of lower symmetry was looked for, except any that an order of spins or orbitals brings, so the crystal may be unstable against one.", "The hull is built from a list of measured and predicted phases of these elements, in the same method. Most of those were relaxed by a learned potential and then loosely by DFT, which in a few left the potential's cell as it was.", "In our tests the cohesive energies of 22 transition metals missed by 0.4 eV per atom on average, and a compound carries its elements' errors in proportion.", "The formation energy is relative to bcc Rb, fcc Ag, fcc Cu and Cl₂ molecules.", "Our list of phases has no other structure of this formula, so none was compared.", "r²SCAN binds monovalent Cu in halides too weakly against divalent Cu and the metal, by 0.3 to 0.5 eV for each Cu atom in our tests against measurement. So it makes the real CuCl, CuBr and CuI unstable, and halides with less Cu too stable.", "r²SCAN+rVV10 puts Cu's and Ag's filled d levels too high, so such a compound's gap is typically 1 to 2 eV too narrow, and can close."], "values": {"formation_energy_eV_per_atom": -1.417, "energy_above_hull_meV_per_atom": 66, "cohesive_energy_eV_per_atom": 3.19, "band_gap_eV": 2.08, "gap_is_direct": false, "least_direct_gap_eV": 2.15, "density_g_per_cm3": 3.62, "volume_Å3_per_atom": 27.74, "magnetic_order": "none", "dimensions_of_bonding": 3, "is_polar": false, "nearest_neighbours_Å": {"Cu–Cl": 2.39, "Ag–Cl": 2.54, "Rb–Cl": 3.21}, "neighbours": {"Rb": "8 Cl at 3.21 to 3.68 Å", "Ag": "4 Cl at 2.54 Å and 2 Cu at 2.69 Å [AgCl₄ tetrahedron, angles 105 to 115°]", "Cu": "4 Cl at 2.39 Å and 2 Ag at 2.69 Å [CuCl₄ tetrahedron, angles 99 to 119°]", "Cl": "1 Cu at 2.39 Å, 1 Ag at 2.54 Å (Cu–Cl–Ag 66°) and 4 Rb at 3.21 to 3.68 Å"}, "lowest_mixture_of_other_formulas": [{"formula": "Rb2AgCl3", "space_group": "Pnma", "share_of_atoms": 0.562, "formation_energy_eV_per_atom": -1.755, "structure_is_from": "the Materials Project"}, {"formula": "RbCuCl3", "space_group": "I4/mcm", "share_of_atoms": 0.312, "formation_energy_eV_per_atom": -1.451, "structure_is_from": "the Materials Project"}, {"formula": "AgCl", "space_group": "Fm-3m", "share_of_atoms": 0.062, "formation_energy_eV_per_atom": -0.673, "structure_is_from": "the Materials Project"}, {"formula": "Cu", "share_of_atoms": 0.062}], "energy_above_that_mixture_meV_per_atom": 66}, "structure": {"origin_choice": 2, "cell": {"a": 5.373, "b": 13.796, "c": 23.952}, "sites": [["Rb", "16g", 0.125, 0.125, 0.3006], ["Ag", "8a", 0.125, 0.125, 0.125], ["Cu", "8b", 0.125, 0.125, 0.625], ["Cl", "32h", 0.1001, 0.2628, 0.8178]], "relaxed_in": "r²SCAN+rVV10", "before_relaxation": {"source": "a calculated one from the Alexandria database", "space_group": "Fddd", "origin_choice": 2, "cell": {"a": 5.399, "b": 14.287, "c": 25.316}, "sites": [["Rb", "16g", 0.125, 0.125, 0.2998], ["Ag", "8a", 0.125, 0.125, 0.125], ["Cu", "8b", 0.125, 0.125, 0.625], ["Cl", "32h", 0.0958, 0.2665, 0.8185]]}}, "notes_on_the_results": {"notes": ["Through its 4 Cl, Ag shares edges with 2 Cu. Through its 4 Cl, Cu shares edges with 2 Ag. That count leaves out Rb.", "No moments survive from a start with parallel spins.", "The band gap is indirect, from a point near k = (0.56, 0, 0.11) to Γ. The least direct gap lies at Γ. Here k is in the reciprocal axes of the conventional cell."], "on_the_method": {"known_error": "On compounds with a large volume per atom in our tests, it missed measured formation enthalpies by 0.06 eV per atom and volumes by 1.7% on average. Its competing phases and elements may have used any of our builds. Put on one zero, their energies agreed within 0.13 meV per atom in nine of ten, but about one magnetic run in fifty ended in another state."}}, "run_times": {"relaxation_and_ground_state": ["The learned potential PET-MAD, first guess at the structure, which DFT may not use (16 atoms): 12 s on 4 vCPUs (Intel Xeon).", "r²SCAN+rVV10 single point (16 atoms, 20 k-points, spin-polarised): 32 s on 4 vCPUs (Intel Xeon).", "r²SCAN+rVV10 single point (16 atoms, 160 k-points): 21 s on 16 vCPUs (Intel Xeon).", "r²SCAN+rVV10 relaxation (16 atoms, 20 k-points, 6 steps): 12 s on 16 vCPUs (Intel Xeon).", "r²SCAN+rVV10 single point with band energies, 2 runs (16 atoms, 20 k-points): 12 s (bands at 19 k-points) and 17 s (bands at 64 k-points) on 16 vCPUs (Intel Xeon).", "Together these used 19 vCPU-minutes."]}}